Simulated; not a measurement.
{"material": "amorphous SiO₂/largely crystalline HfO₂ with an oxide layer of 75% Al and 25% B", "family": "dipole layers between amorphous silica and largely crystalline hafnia", "design": {"dopant": "Al", "codopant": "B", "share": 25}, "added_cations_1e14_per_cm2": {"Al": 5.44, "B": 1.81}, "method": "Learned potentials made this structure. NEP89 quenched the two films, and PET-MAD relaxed them, and then, with every mass set to 25 u, melted the middle of the stack at 5000 K, held it at 3200 K for 4.5 ps, cooled it to 1400 K in 9 ps and then to 100 K, and relaxed it. r²SCAN at 500 eV (PAW, Γ point, dipole correction) then relaxed it for up to 12 steps, towards 0.12 eV/Å. Atoms tagged 0 stayed where the potentials put them, and those tagged 2 moved as one body. The undoped stacks' and crystalline oxides' values were calculated beforehand in the DFT code, with the same PAW files. A threshold shift is the vacuum step of a blank, which is the same stack with a layer of HfO₂, less this stack's.", "check_against_measurements": "This method missed its check: for six elements, differences between mean shifts were 0.32 V off, where 0.25 was allowed and predicting no change gives 0.44. That supports a large change's direction, and not its size. The other quantities are unchecked. Measured with Al alone, in other stacks: +40 mV for each 10¹⁴/cm² (Suarez-Segovia et al., IEEE Electron Device Letters), and +0.12 V for 0.56 nm of its oxide (Zheng et al., IEEE Transactions on Electron Devices, 2022). No measured shift was compared for B.", "limits": "There is no silicon channel, gate metal or fixed charge, and the layer was put at the interface by hand. The potentials have no explicit long-range electrostatics. PET-MAD's energies favour large dipoles more than r²SCAN's do, so it probably exaggerates differences between layers. The slab's free faces can set its gap. The melt's height is fixed by an assumed volume for each oxide, which the added thickness mostly repeats.", "note": "This is one small glass. Its step scatters from glass to glass by 0.6 to 1.2 V, depending on the layer, so only the mean of many is a prediction. A state's shares are as the DFT code divides it among the atoms, and another division would give other shares.", "zero_of_the_shifts": "The blank only adds HfO₂ to HfO₂, which should shift nothing, yet its vacuum step lies 0.26 ± 0.05 V from that of the stack with no layer, for an unknown cause. So the zero of these shifts is unsure by about that much, and those from the blank were mostly more negative than the measured ones.", "threshold_shift_of_all_cells_V": {"mean": 0.13, "standard_error": 0.077, "cells": 128, "mean_from_the_stack_with_no_layer": 0.394}, "r2SCAN": {"vacuum_step_hafnia_less_silica_eV": -1.559, "slab_gap_eV": 3.878, "highest_filled_state_shares": {"O": 0.95, "Si": 0.0, "Hf": 0.04, "Al": 0.01, "B": 0.0}, "lowest_empty_state_shares": {"O": 0.42, "Si": 0.0, "Hf": 0.57, "Al": 0.0, "B": 0.0}, "threshold_shift_V": -0.827, "largest_force_left_eV_per_angstrom": 0.273, "dopants": {"Al": {"effective_coordination_number": 3.88, "oxygen_bond_angstrom": 1.766, "share_of_its_oxygens_on_Si": 0.43, "share_of_its_oxygens_on_Hf": 0.52}, "B": {"effective_coordination_number": 2.81, "oxygen_bond_angstrom": 1.364, "share_of_its_oxygens_on_Si": 0.0, "share_of_its_oxygens_on_Hf": 0.6}}, "Si_O_Si_bridges": 43, "oxygens_on_one_Si": 10, "O_O_bonds": 0}, "structure_from_the_learned_potentials": {"cell_angstrom": [10.5, 10.5, 29.0], "elements": "O Si Si Si O O O Si O O O Si Si O Si O Si Si Si O Si O O Si O O O Si Si O O O O O Si O O Si O O Si O O O O Si O O Si O O O O Si O Si O O O Si Si O O Si O O O O O O O O Hf O O Hf O O O O Hf O O Hf Hf O Hf O O O Hf O Hf O O O O O Hf O Hf O O O Hf O O Hf O O Hf Hf O O Hf O O O O Hf Hf O O O O Hf O Hf O O Hf O O O Hf O O O Hf O Hf O O Hf Al Al O Al B O O O O O Al O O O O Al O Al B O", "tags": "11100011111001000110111001011001110001011000001100101011000001110010000121212211121221122211111221212111221211112122221122111122221211222222112111111111111111111111", "positions_angstrom": [[4.295, 3.147, 12.73], [4.172, 4.329, 11.634], [6.357, 7.458, 9.393], [1.159, 3.825, 6.19], [6.919, 7.622, 6.206], [6.469, 1.469, 6.427], [9.989, 4.206, 10.105], [8.908, 3.608, 11.16], [9.589, 0.577, 13.141], [7.631, 0.078, 11.356], [3.011, 6.663, 13.691], [8.874, 3.632, 6.515], [10.361, 4.846, 8.691], [4.33, 9.188, 14.54], [3.841, 4.795, 5.994], [1.033, 4.197, 7.777], [7.846, 0.888, 7.104], [7.215, 1.093, 10.152], [4.658, 10.0, 10.148], [4.77, 3.497, 5.595], [6.913, 5.861, 11.963], [10.213, 0.866, 10.571], [1.774, 9.077, 13.113], [8.081, 8.376, 7.089], [1.217, 0.791, 8.427], [8.044, 4.694, 11.952], [1.856, 8.238, 7.607], [2.296, 10.182, 11.982], [0.593, 10.398, 9.607], [8.982, 2.022, 6.809], [10.392, 9.069, 9.059], [5.393, 5.317, 11.969], [5.442, 8.578, 10.149], [7.18, 6.821, 13.205], [2.26, 1.358, 7.324], [3.602, 4.779, 7.593], [3.718, 9.927, 8.817], [8.408, 10.089, 12.653], [2.317, 4.683, 5.401], [7.804, 2.557, 10.531], [4.816, 2.898, 14.228], [7.567, 8.204, 8.649], [1.594, 2.268, 6.175], [10.159, 4.002, 5.564], [4.715, 6.122, 5.672], [6.066, 3.047, 6.478], [2.708, 4.949, 11.753], [5.607, 0.823, 10.064], [0.318, 7.854, 8.083], [0.245, 6.421, 8.856], [1.627, 9.68, 10.617], [8.157, 9.908, 6.548], [1.6, 1.111, 12.396], [4.162, 3.597, 8.535], [9.946, 2.898, 12.196], [1.936, 5.688, 12.975], [7.372, 3.883, 5.954], [3.384, 2.216, 8.136], [7.768, 0.681, 8.69], [3.17, 9.232, 7.441], [5.41, 7.195, 6.682], [4.223, 3.81, 10.106], [7.047, 6.544, 10.496], [0.017, 1.416, 12.098], [5.585, 6.609, 8.197], [2.811, 0.039, 6.548], [3.863, 10.178, 11.591], [9.612, 7.793, 6.962], [8.996, 4.578, 7.838], [4.389, 8.449, 6.75], [5.712, 3.369, 8.05], [5.88, 3.893, 14.877], [4.206, 10.423, 23.17], [2.052, 8.637, 20.015], [5.679, 10.424, 21.785], [9.316, 10.123, 19.652], [2.914, 8.681, 23.542], [8.199, 6.922, 21.591], [0.52, 2.992, 16.342], [8.625, 4.962, 15.517], [3.221, 3.249, 19.516], [8.202, 3.423, 21.592], [8.704, 6.602, 18.051], [4.206, 3.424, 23.173], [6.79, 5.176, 22.076], [4.479, 9.35, 19.495], [9.56, 6.466, 16.146], [5.674, 6.925, 21.783], [0.107, 1.673, 23.593], [0.107, 8.675, 23.595], [0.344, 2.3, 18.158], [1.396, 5.345, 19.989], [8.018, 3.211, 19.308], [0.537, 0.15, 18.664], [9.005, 1.507, 18.636], [2.953, 10.424, 21.584], [5.354, 8.672, 23.598], [2.454, 5.118, 16.655], [9.458, 3.423, 23.173], [7.122, 3.74, 17.602], [1.54, 5.178, 22.071], [6.784, 1.624, 19.923], [6.23, 6.025, 16.76], [1.592, 1.955, 20.01], [1.544, 1.676, 22.07], [0.422, 6.927, 21.78], [9.935, 8.285, 19.731], [6.794, 1.674, 22.078], [7.489, 9.431, 19.077], [2.445, 2.182, 17.808], [5.665, 5.124, 18.487], [10.234, 6.326, 19.449], [5.678, 3.425, 21.786], [6.111, 9.401, 16.988], [1.543, 8.676, 22.068], [0.427, 10.425, 21.779], [0.105, 5.175, 23.596], [5.352, 5.175, 23.599], [1.37, 4.646, 14.078], [5.737, 0.226, 18.751], [9.456, 6.924, 23.172], [8.204, 10.418, 21.592], [3.979, 5.284, 19.649], [2.841, 7.272, 17.739], [4.52, 3.562, 17.944], [5.731, 10.257, 15.196], [2.951, 3.426, 21.589], [9.461, 10.422, 23.172], [8.165, 5.176, 23.546], [8.167, 1.676, 23.547], [2.54, 0.013, 19.316], [2.911, 5.18, 23.542], [1.982, 8.229, 15.79], [7.44, 9.662, 13.93], [6.792, 8.674, 22.076], [2.947, 6.933, 21.586], [0.426, 3.426, 21.78], [2.915, 1.677, 23.541], [4.203, 6.926, 23.171], [5.355, 1.674, 23.598], [3.696, 7.395, 19.684], [2.831, 9.708, 17.473], [8.165, 8.673, 23.549], [7.04, 7.788, 17.668], [2.92, 8.235, 14.32], [3.94, 2.31, 16.887], [5.415, 1.412, 14.221], [1.814, 3.853, 15.534], [2.534, 8.521, 16.972], [5.135, 1.055, 16.896], [6.962, 4.902, 19.969], [0.779, 6.544, 12.238], [8.01, 7.802, 15.85], [0.653, 6.4, 17.551], [7.006, 4.58, 15.995], [9.16, 8.659, 12.419], [3.446, 2.904, 15.27], [9.96, 7.512, 14.446], [9.845, 3.998, 18.966], [8.178, 7.922, 14.064], [4.156, 1.426, 19.552], [0.233, 7.986, 12.931], [2.002, 6.185, 17.265], [5.612, 7.153, 18.945]]}, "structure_after_r2SCAN": {"cell_angstrom": [10.5, 10.5, 29.0], "elements": "O Si Si Si O O O Si O O O Si Si O Si O Si Si Si O Si O O Si O O O Si Si O O O O O Si O O Si O O Si O O O O Si O O Si O O O O Si O Si O O O Si Si O O Si O O O O O O O O Hf O O Hf O O O O Hf O O Hf Hf O Hf O O O Hf O Hf O O O O O Hf O Hf O O O Hf O O Hf O O Hf Hf O O Hf O O O O Hf Hf O O O O Hf O Hf O O Hf O O O Hf O O O Hf O Hf O O Hf Al Al O Al B O O O O O Al O O O O Al O Al B O", "tags": "11100011111001000110111001011001110001011000001100101011000001110010000121212211121221122211111221212111221211112122221122111122221211222222112111111111111111111111", "positions_angstrom": [[4.911, 2.716, 12.463], [4.368, 4.029, 11.688], [6.372, 7.424, 9.389], [1.159, 3.825, 6.19], [6.919, 7.622, 6.206], [6.469, 1.469, 6.427], [10.048, 4.109, 10.08], [9.008, 3.492, 11.168], [9.629, 0.44, 13.094], [7.736, -0.167, 11.292], [3.259, 6.45, 13.562], [8.874, 3.632, 6.515], [10.361, 4.846, 8.691], [4.512, 8.912, 14.428], [3.841, 4.795, 5.994], [1.033, 4.197, 7.777], [7.846, 0.888, 7.104], [7.286, 0.96, 10.198], [4.688, 9.956, 10.135], [4.77, 3.497, 5.595], [6.963, 5.736, 11.92], [10.287, 0.848, 10.582], [1.929, 8.841, 13.008], [8.081, 8.376, 7.089], [1.217, 0.791, 8.427], [8.118, 4.601, 11.882], [1.856, 8.238, 7.607], [2.351, 10.066, 11.97], [0.628, 10.377, 9.603], [8.982, 2.022, 6.809], [10.392, 9.069, 9.059], [5.44, 5.191, 11.99], [5.438, 8.522, 10.141], [7.311, 6.669, 13.158], [2.26, 1.358, 7.324], [3.602, 4.779, 7.593], [3.718, 9.927, 8.817], [8.612, 9.817, 12.527], [2.317, 4.683, 5.401], [7.906, 2.393, 10.639], [5.292, 2.456, 14.01], [7.567, 8.204, 8.649], [1.594, 2.268, 6.175], [10.159, 4.002, 5.564], [4.715, 6.122, 5.672], [6.066, 3.047, 6.478], [2.875, 4.237, 12.258], [5.671, 0.749, 10.106], [0.318, 7.854, 8.083], [0.245, 6.421, 8.856], [1.654, 9.616, 10.599], [8.157, 9.908, 6.548], [1.649, 0.964, 12.459], [4.162, 3.597, 8.535], [10.065, 2.833, 12.234], [2.133, 5.425, 13.063], [7.372, 3.883, 5.954], [3.384, 2.216, 8.136], [7.768, 0.681, 8.69], [3.17, 9.232, 7.441], [5.41, 7.195, 6.682], [4.168, 3.835, 10.103], [7.037, 6.466, 10.471], [0.08, 1.324, 12.129], [5.585, 6.609, 8.197], [2.811, 0.039, 6.548], [3.902, 10.125, 11.573], [9.612, 7.793, 6.962], [8.996, 4.578, 7.838], [4.389, 8.449, 6.75], [5.712, 3.369, 8.05], [6.348, 3.446, 14.672], [4.701, 9.839, 22.939], [2.537, 8.048, 19.785], [6.173, 9.84, 21.554], [9.822, 9.543, 19.436], [3.408, 8.097, 23.311], [8.693, 6.338, 21.36], [0.954, 2.503, 16.134], [9.095, 4.51, 15.197], [3.682, 2.759, 19.276], [8.697, 2.839, 21.361], [9.261, 5.989, 17.745], [4.701, 2.84, 22.942], [7.285, 4.592, 21.845], [4.978, 8.78, 19.322], [10.168, 5.932, 15.764], [6.168, 6.341, 21.552], [0.602, 1.089, 23.362], [0.602, 8.091, 23.364], [0.816, 1.732, 17.942], [1.911, 4.709, 19.732], [8.496, 2.638, 19.066], [1.04, -0.418, 18.431], [9.484, 0.924, 18.42], [3.448, 9.841, 21.353], [5.849, 8.088, 23.367], [3.09, 4.573, 16.568], [9.953, 2.839, 22.942], [7.654, 3.213, 17.345], [2.035, 4.594, 21.84], [7.257, 1.065, 19.691], [6.753, 5.52, 16.542], [2.072, 1.382, 19.773], [2.038, 1.092, 21.838], [0.917, 6.343, 21.549], [10.405, 7.695, 19.466], [7.288, 1.09, 21.847], [7.974, 8.885, 18.876], [2.9, 1.813, 17.55], [6.18, 4.591, 18.25], [10.74, 5.72, 19.136], [6.173, 2.841, 21.555], [6.565, 8.854, 16.786], [2.037, 8.092, 21.837], [0.922, 9.841, 21.548], [0.6, 4.591, 23.364], [5.846, 4.591, 23.368], [1.466, 4.702, 14.402], [6.187, -0.33, 18.538], [9.951, 6.34, 22.941], [8.699, 9.834, 21.361], [4.493, 4.751, 19.426], [3.324, 6.785, 17.512], [5.068, 2.995, 17.767], [6.042, 9.801, 15.068], [3.446, 2.842, 21.357], [9.956, 9.838, 22.941], [8.659, 4.592, 23.315], [8.662, 1.092, 23.316], [3.022, -0.56, 19.137], [3.406, 4.596, 23.311], [2.212, 7.829, 15.707], [7.76, 9.27, 13.836], [7.286, 8.09, 21.845], [3.441, 6.35, 21.355], [0.92, 2.842, 21.549], [3.409, 1.093, 23.31], [4.698, 6.342, 22.94], [5.85, 1.09, 23.367], [4.223, 6.836, 19.469], [3.365, 9.198, 17.289], [8.659, 8.089, 23.318], [7.6, 7.262, 17.474], [3.087, 8.009, 14.202], [4.399, 1.86, 16.645], [5.854, 0.961, 14.051], [2.233, 3.464, 15.451], [2.934, 8.037, 16.82], [5.534, 0.547, 16.696], [7.454, 4.325, 19.739], [1.141, 6.201, 12.052], [8.581, 7.344, 15.715], [1.188, 5.799, 17.29], [7.523, 4.098, 15.761], [9.486, 8.497, 12.154], [3.882, 2.501, 15.016], [10.268, 7.125, 14.092], [10.336, 3.413, 18.77], [8.512, 7.581, 13.972], [4.594, 0.859, 19.29], [0.49, 7.684, 12.607], [2.549, 5.653, 17.085], [6.129, 6.606, 18.725]]}, "run_times": ["melt and quench of 2 cells with the learned potential PET-MAD, 64 runs (164 atoms): 2,180 to 7,327 s each on 4 vCPUs (AMD EPYC, Intel Xeon).", "r²SCAN relaxation, 128 runs (164 atoms): 112 to 1,046 s each on 16 vCPUs (AMD EPYC, Intel Xeon).", "HSE06 single point, 4 runs (164 atoms): 366 to 703 s each on 16 vCPUs (AMD EPYC)."]}